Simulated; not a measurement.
{"formula": "Ba2Fe2Si2C", "space_group": "C2/m", "property": "altermagnetism and spin splitting", "method": {"name": "r²SCAN", "program": "dft", "known_error": "Its classing of a given order agreed with a second analysis for all 137 antiferromagnets in our tests, so it is as sure as the calculated order and structure."}, "notes": ["The remaining notes are on the crystal's structure and ground state.", "r²SCAN puts the magnetic metals Cr, Fe and Co too low in energy beside many of their compounds, so one that has been made can seem unstable, most of all where that element is among its competing phases.", "r²SCAN can give a metal moments that are too large, or that the real one lacks, and can choose the wrong order."], "structure": {"cell": {"a": 11.505, "b": 4.146, "c": 7.723, "beta": 124.62}, "sites": [["Ba", "4i", 0.4435, 0, 0.6866], ["Fe", "4i", 0.1763, 0, 0.0657], ["Si", "4i", 0.2156, 0, 0.8029], ["C", "2a", 0, 0, 0]], "relaxed_in": "r²SCAN", "starting_structure": "a calculated one from the Alexandria database"}, "values": {"is_altermagnet": false, "largest_spin_moment_within_a_sphere_μB": 1.61}, "ground_state": {"method": "r²SCAN", "program": "dft", "energy_above_hull_meV_per_atom": 158, "magnetic_order": "antiferromagnetic"}, "notes_on_the_results": {"notes": ["In the calculated order, spins are opposed in all of the Fe–Fe pairs at 3.19 Å and in all at 3.58 Å. The real crystal's pattern can be another.", "It isn't an altermagnet, since an inversion takes one spin's atoms to the other's, which makes the two spins' bands the same at every k-point. None of the orders that were searched is one."]}}